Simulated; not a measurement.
{"formula": "CrSnO4", "space_group": "P2_1/c", "property": "band gap and magnetic moments under pressure", "method": {"name": "r²SCAN+U (U = 1 eV on Cr), from cells of slightly less and more volume with the shape and atoms relaxed, at 0 K", "program": "dft", "known_error": "In our tests of r²SCAN on nine mostly stiff crystals without moments, the gap's dE/d ln V was on average 1.0 eV from the measured one and its dE/dP 7 meV per GPa, though a soft crystal's error per GPa can be many times that, and those tests say nothing of a magnet's slopes."}, "notes": ["The slopes leave out spin–orbit coupling, which can change them.", "The remaining notes are on the crystal's structure and ground state.", "r²SCAN+U can choose the wrong magnetic order, or give one to a crystal that really has none."], "structure": {"cell": {"a": 5.484, "b": 4.6, "c": 5.497, "beta": 111.43}, "sites": [["Cr", "2a", 0, 0, 0], ["Sn", "2d", 0.5, 0, 0.5], ["O", "4e", 0.1345, 0.2089, 0.3377], ["O", "4e", 0.339, 0.6743, 0.6371]], "relaxed_in": "r²SCAN+U (U = 1 eV on Cr)", "starting_structure": "a calculated one from the Alexandria database"}, "values": {"gap_slope_with_pressure_meV_per_GPa": 5.2, "gap_slope_with_log_volume_eV": -1.14, "least_direct_gap_slope_with_log_volume_eV": -1.45, "log_moment_slope_with_log_volume": 1.02, "hydrostatic_bulk_modulus_GPa": 220}, "ground_state": {"method": "r²SCAN+U", "program": "dft", "energy_above_hull_meV_per_atom": 69, "band_gap_eV": 0.34, "band_gap_with_spin_orbit_eV": 0.34, "magnetic_order": "ferromagnetic"}, "notes_on_the_results": {"notes": ["With 1% less and more volume (steps of 0.01 in ln V), and the shape and atoms relaxed, in the same magnetic order, the pressure changes by +2.25 and −2.15 GPa, which is a bulk modulus of 220 GPa. Each 1% of volume changes a by 0.42%, b by 0.28% and c by 0.39%, and the angles too.", "The r²SCAN+U gap changes by +11 meV when squeezed and by −12 meV when stretched, so dE/d ln V is −1.14 eV and dE/dP is 5.2 meV per GPa.", "The least direct gap changes by +14 meV when squeezed and by −15 meV when stretched, so its dE/d ln V is −1.45 eV and its dE/dP is 6.6 meV per GPa.", "The integral of the spin density's size, which is 0.43 μB per atom, changes by −0.98% when squeezed and by +1.05% when stretched, so d ln m/d ln V is 1.02. The net moment doesn't change.", "The remaining notes are on the crystal's structure and ground state.", "In our tests on oxides of tetravalent or pentavalent Cr, so narrow a gap in r²SCAN with a U was typically a quarter of HSE06's. So it may be several times too narrow, though the only one that we could set against measurement was too wide."]}, "run_times": {"this_property": ["r²SCAN+U relaxation in a fixed cell, 7 runs (12 atoms, 288 k-points, spin-polarised): from 11 s (1 step) to 29 s (4 steps) on 16 vCPUs (AMD EPYC), summing to 2.4 min.", "r²SCAN+U single point with band energies, 3 runs (12 atoms, 288 k-points, bands at 88 k-points, spin-polarised): 8 to 15 s each on 16 vCPUs (AMD EPYC), summing to 37 s.", "Together these used 48 vCPU-minutes."]}}